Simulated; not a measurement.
{"formula": "CsLu7S11", "space_group": "Cmce", "property": "relaxed structure and ground state", "method": {"name": "optB86b-vdW", "program": "VASP 6.6.1", "in_general": "The crystal is relaxed with density functional theory in VASP, a plane-wave PAW code, using optB86b-vdW, a nonlocal van der Waals functional, with spin. DFT starts from a learned potential's guess (PET-MAD or PET-OMat) where that lies near the starting structure, and from the starting structure too where the guess goes far. A few collinear magnetic orders are tried wherever a moment survives, and the relaxation keeps the starting symmetry unless such an order lowers it. All this is at 0 K, for perfectly ordered crystals, without zero-point energy, spin–orbit coupling or a Hubbard U. VASP gives the energies, forces and stresses, and our own optimiser moves the atoms and the cell, with the stress corrected for the finite cutoff."}, "values": {"volume_Å3_per_atom": 24.64, "density_g_per_cm3": 6.07, "formation_energy_eV_per_atom": -2.105, "band_gap_eV": 1.74, "least_direct_gap_eV": 1.84, "magnetic_order": "none"}, "structure": {"cell": {"a": 15.113, "b": 13.276, "c": 18.664}, "sites": [["Cs", "8f", 0, 0.0881, 0.0922], ["Lu", "8c", 0.25, 0.25, 0], ["Lu", "8d", 0.3761, 0, 0], ["Lu", "8f", 0, 0.0961, 0.6755], ["Lu", "16g", 0.1269, 0.1741, 0.3273], ["Lu", "16g", 0.2434, 0.08, 0.8411], ["S", "8e", 0.25, 0.2624, 0.25], ["S", "8f", 0, 0.0749, 0.4101], ["S", "8f", 0, 0.2367, 0.2456], ["S", "16g", 0.1258, 0.162, 0.5824], ["S", "16g", 0.1265, 0.1722, 0.917], ["S", "16g", 0.1291, 0.0017, 0.7457], ["S", "16g", 0.2458, 0.0861, 0.4175]], "relaxed_in": "optB86b-vdW", "starting_structure": "a measured one from the Crystallography Open Database", "before_relaxation": {"space_group": "Cmce", "cell": {"a": 15.228, "b": 13.357, "c": 18.777}, "sites": [["Cs", "8f", 0, 0.0896, 0.0911], ["Lu", "8c", 0.25, 0.25, 0], ["Lu", "8d", 0.3768, 0, 0], ["Lu", "8f", 0, 0.0969, 0.6758], ["Lu", "16g", 0.1271, 0.1743, 0.3265], ["Lu", "16g", 0.2432, 0.0795, 0.8411], ["S", "8e", 0.25, 0.2638, 0.25], ["S", "8f", 0, 0.0742, 0.4089], ["S", "8f", 0, 0.2363, 0.246], ["S", "16g", 0.1264, 0.1603, 0.5821], ["S", "16g", 0.1277, 0.1727, 0.9165], ["S", "16g", 0.1295, 0.0023, 0.7449], ["S", "16g", 0.2438, 0.0862, 0.4177]]}}, "measured": ["Measured at an unlisted temperature: a = 15.228 Å, b = 13.357 Å and c = 18.777 Å (Lin et al., Inorganic Chemistry, 2012; COD 4328906). The relaxed volume is 1.9% smaller. In the measured cell, the relaxed fractional coordinates put every atom within 0.04 Å of its measured place."], "notes_on_the_results": {"notes": ["Relaxed CsLu₇S₁₁: space group Cmce, 76 atoms in the primitive cell, 24.64 Å³ per atom, 6.07 g/cm³", "Neighbours: Cs has 11 S at 3.48 to 3.95 Å. Lu1, Lu2, Lu3, Lu4 and Lu5 have 6 S at 2.58 to 2.79 Å [LuS₆ octahedron, angles 83 to 99°]. S1 has 4 Lu (2 at 2.63 and 2 at 2.70 Å). S2 has 5 Lu (2 at 2.70, 1 at 2.78 and 2 at 2.79 Å). S3 has 3 Lu (1 at 2.58 and 2 at 2.59 Å) and 1 Cs at 3.48 Å. S4, S6 and S7 have 4 Lu at 2.63 to 2.73 Å and 1 Cs at 3.79 to 3.85 Å. S5 has 3 Lu (1 at 2.58 and 2 at 2.64 Å) and 2 Cs at 3.95 Å. The shortest Lu–Lu distance is 3.41 Å.", "Formation energy: −2.105 eV per atom, from bcc Cs (space group Im-3m), hcp Lu (space group P6_3/mmc) and orthorhombic S₈ (space group Fddd).", "Magnetism: no moments survive from a start with parallel spins.", "Band gap (optB86b-vdW): 1.74 eV, indirect, from Γ to the zone-boundary point k = (1, 0, 0). The least direct gap is 1.84 eV, at the zone-boundary point k = (1, 0, 0). Here k is in the reciprocal axes of the conventional cell."]}, "run_times": {"this_calculation": ["The learned potential PET-MAD, first guess at the structure, which DFT may not use (76 atoms): 10 s on 4 vCPUs (Intel Xeon).", "VASP, optB86b-vdW single point, 2 runs (76 atoms): 18 min (4 k-points, spin-polarised, light settings) and 50 min (16 k-points) on 32 vCPUs (AMD EPYC).", "The learned potential PET-OMat, finite-difference Hessian to precondition DFT's relaxation (76 atoms): 16 s on 4 vCPUs (Intel Xeon).", "VASP, optB86b-vdW relaxation (76 atoms, 4 k-points, 10 steps): 3.4 h on 32 vCPUs (Intel Xeon).", "VASP, optB86b-vdW single point with band energies (76 atoms, 8 k-points, bands at 20 k-points): 94 min on 32 vCPUs (AMD EPYC).", "Together these used 196 vCPU-hours."]}}